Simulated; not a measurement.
{"formula": "Rb3In3RhO8", "space_group": "R-3m", "property": "effective masses", "method": {"name": "r²SCAN without spin–orbit coupling or phonons, as the bare bands' conductivity masses, averaged over each edge's carriers at 300 K", "program": "The DFT code and BoltzTraP2 26.3.1", "known_error": "We have no test on magnets or on bands as narrow as its holes', whose masses depend strongly on the functional, and whose real carriers often hop as small polarons."}, "notes": ["A carrier's mass is the harmonic mean over directions.", "The distance to the next band is the least at one k-point, among the states within 0.1 eV of the edge.", "A density-of-states mass is that of one band with both spins which would hold as many carriers.", "Spin–orbit coupling on its heavy atoms can change the masses markedly.", "The moments are held in their order, which a real crystal may have lost at 300 K. Another order, even of nearly the same energy, can halve or double a heavy mass.", "Coordinates of k are in the reciprocal axes of the conventional cell.", "The remaining notes are on the crystal's structure and ground state.", "r²SCAN can choose the wrong magnetic order, or give one to a crystal that really has none."], "caution": "Some of these results are doubtful; see the notes after them.", "values": {"electron_mass_mₑ": 2.0, "electron_masses_by_direction_mₑ": {"in the ab plane": 1.7, "along c": 3.4}, "electron_density_of_states_mass_mₑ": 1.1, "effective_density_of_conduction_states_at_300_K_per_cm3": 3e+19, "conduction_bottom_at": "Γ", "distance_to_the_next_conduction_band_of_its_spin_eV": 2.28, "distance_to_the_conduction_bottom_of_the_other_spin_eV": 1.97, "hole_mass_mₑ": 5.0, "hole_masses_by_direction_mₑ": {"in the ab plane": 3.9, "along c": 11}, "hole_density_of_states_mass_mₑ": 4.3, "effective_density_of_valence_states_at_300_K_per_cm3": 2.2e+20, "valence_top_at": "zone-boundary point k = (0, 0, 1.5)", "distance_to_the_next_valence_band_of_its_spin_eV": 0.0, "distance_to_the_valence_top_of_the_other_spin_eV": 0.21}, "structure": {"cell": {"a": 6.529, "c": 19.372}, "sites": [["Rb", "9d", 0.5, 0, 0.5], ["In", "9e", 0.5, 0, 0], ["Rh", "3a", 0, 0, 0], ["O", "6c", 0, 0, 0.2765], ["O", "18h", 0.155, 0.845, 0.0543]], "relaxed_in": "r²SCAN", "starting_structure": "a calculated one from the Alexandria database"}, "ground_state": {"method": "r²SCAN", "program": "dft", "energy_above_hull_meV_per_atom": 16, "magnetic_order": "ferromagnetic", "kind_of_order_is_decided_in_this_method": false}, "notes_on_the_results": {"notes": ["Two bands of one spin meet at the valence top, to within 5 meV.", "The gap of these bands, 0.15 eV, is well under HSE06's, 1.47, but HSE06 can overstate the gaps of such compounds, so either may be the nearer.", "The real crystal may be a metal, without these band edges.", "The remaining notes are on the crystal's structure and ground state.", "The magnetic order is undecided, since the lowest states are too close to rank with confidence.", "The gap depends on the order: in r²SCAN and on the same k-points, another state, with opposed spins and no net moment, has a gap that is 0.11 eV wider.", "Without a U, the gap in r²SCAN of a compound with moments on an open d shell can be several times too narrow.", "The ground state leaves out spin–orbit coupling, which is strong on Rh, and can change or remove the moments, and with them the order and any gap."]}, "run_times": {"this_property": ["r²SCAN single point with band energies, 5 runs (15 atoms, 196 k-points, spin-polarised): from 9 s (bands at 57 k-points) to 57 s (bands at 320 k-points) on 16 vCPUs, summing to 2.8 min.", "BoltzTraP2, band interpolation and Boltzmann transport (15 atoms, 5 bands, 212 irreducible k-points): 4 s on 4 vCPUs (Intel Xeon).", "Together these used 45 vCPU-minutes."]}}